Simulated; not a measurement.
{"formula": "K2Cu(CO3)2", "space_group": "Fdd2", "property": "band gap and magnetic moments under pressure", "method": {"name": "r²SCAN, from cells of slightly less and more volume with the shape and atoms relaxed, at 0 K", "program": "dft", "known_error": "In our tests of r²SCAN on nine mostly stiff crystals without moments, the gap's dE/d ln V was on average 1.0 eV from the measured one and its dE/dP 7 meV per GPa, though a soft crystal's error per GPa can be many times that, and those tests say nothing of a magnet's slopes."}, "notes": ["The remaining notes are on the crystal's structure and ground state.", "r²SCAN can choose the wrong magnetic order, or give one to a crystal that really has none."], "caution": "The crystal's structure or ground state is in some doubt; see the notes after the results.", "values": {"gap_slope_with_pressure_meV_per_GPa": 38.4, "gap_slope_with_log_volume_eV": -1.13, "least_direct_gap_slope_with_log_volume_eV": -1.61, "log_moment_slope_with_log_volume": 0.0, "hydrostatic_bulk_modulus_GPa": 29.4}, "structure": {"cell": {"a": 11.368, "b": 17.724, "c": 6.112}, "sites": [["K", "16b", 0.0801, 0.2003, 0], ["Cu", "8a", 0, 0, 0.3068], ["C", "16b", 0.0816, 0.1268, 0.5096], ["O", "16b", 0.0617, 0.0892, 0.6798], ["O", "16b", 0.0815, 0.0957, 0.3165], ["O", "16b", 0.1, 0.1997, 0.5151]], "relaxed_in": "r²SCAN", "starting_structure": "a measured one from the Crystallography Open Database"}, "ground_state": {"method": "r²SCAN", "program": "dft", "energy_above_hull_meV_per_atom": 0, "band_gap_eV": 1.61, "magnetic_order": "ferromagnetic"}, "notes_on_the_results": {"notes": ["With 2% less and more volume (steps of 0.02 in ln V), and the shape and atoms relaxed, in the same magnetic order, the pressure changes by +0.62 and −0.56 GPa, which is a bulk modulus of 29.4 GPa. Each 1% of volume changes a by 0.35%, b by −0.12% and c by 0.76%.", "The r²SCAN gap changes by +22 meV when squeezed and by −23 meV when stretched, so dE/d ln V is −1.13 eV and dE/dP is 38.4 meV per GPa.", "The least direct gap changes by +31 meV when squeezed and by −33 meV when stretched, so its dE/d ln V is −1.61 eV and its dE/dP is 54.6 meV per GPa.", "The integral of the spin density's size, which is 0.10 μB per atom, changes by −0.01% when squeezed and by +0.01% when stretched, so d ln m/d ln V is 0.00. The net moment doesn't change.", "The remaining notes are on the crystal's structure and ground state.", "Without a U, the gap in r²SCAN of a compound with moments on an open d shell can be several times too narrow."]}, "run_times": {"this_property": ["r²SCAN relaxation in a fixed cell, 6 runs (22 atoms, 144 k-points, spin-polarised): from 44 s (3 steps) to 84 s (6 steps) on 16 vCPUs (AMD EPYC), summing to 6.3 min.", "r²SCAN single point with band energies, 3 runs (22 atoms, 144 k-points, bands at 45 k-points, spin-polarised): 33 to 43 s each on 16 vCPUs (AMD EPYC), summing to 1.9 min.", "Together these used 2.2 vCPU-hours."]}}